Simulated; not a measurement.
{"formula": "Ba4Ga4SnSe12", "space_group": "P-42_1c", "property": "relaxed structure and ground state", "method": {"name": "r²SCAN", "program": "dft", "spin_orbit_shift_from": {"band gap": "r²SCAN+SOC", "formation energy": "r²SCAN+SOC"}, "in_general": "The crystal is relaxed with density functional theory in a plane-wave PAW code, using r²SCAN, a meta-GGA functional, with spin. DFT starts from a learned potential's guess (PET-MAD or PET-OMat) where that lies near the starting structure, and from the starting structure too where the guess goes far. A few collinear magnetic orders are tried wherever a moment survives, and the relaxation keeps the starting symmetry unless such an order lowers it. All this is at 0 K, for perfectly ordered crystals, without zero-point energy, spin–orbit coupling, a Hubbard U or long-range dispersion forces."}, "caution": "Some of these results are doubtful; see the notes after them.", "structure": {"cell": {"a": 13.779, "c": 6.538}, "sites": [["Ba", "8e", 0.0204, 0.3064, 0.4551], ["Ga", "8e", 0.1427, 0.7551, 0.9514], ["Sn", "2a", 0, 0, 0], ["Se", "8e", 0.0144, 0.6417, 0.9571], ["Se", "8e", 0.093, 0.8944, 0.7482], ["Se", "8e", 0.1957, 0.792, 0.2948]], "relaxed_in": "r²SCAN", "starting_structure": "a measured one from the Crystallography Open Database", "before_relaxation": {"space_group": "P-42_1c", "cell": {"a": 13.607, "c": 6.509}, "sites": [["Ba", "8e", 0.0213, 0.3015, 0.4539], ["Ga", "8e", 0.1412, 0.7594, 0.9468], ["Sn", "2a", 0, 0, 0], ["Se", "8e", 0.0125, 0.6402, 0.9571], ["Se", "8e", 0.0877, 0.899, 0.7508], ["Se", "8e", 0.1962, 0.793, 0.2931]]}}, "values": {"volume_Å3_per_atom": 29.55, "density_g_per_cm3": 5.07, "formation_energy_eV_per_atom": -1.393, "cohesive_energy_eV_per_atom": 3.92, "band_gap_eV": 1.92, "least_direct_gap_eV": 1.92, "formation_energy_with_spin_orbit_eV_per_atom": -1.392, "band_gap_with_spin_orbit_eV": 1.79, "magnetic_order": "none"}, "measured": ["Measured at 153 K: a = 13.607 Å and c = 6.509 Å (Yin et al., Dalton Transactions, 2014; COD 7033349). The relaxed volume is 3.0% larger. In the measured cell, the relaxed fractional coordinates put every atom within 0.10 Å of its measured place. One Sn atom's 4 nearest Se in the measured crystal lie at a mean of 2.44 Å, and in the relaxed one the same atoms lie at a mean of 2.54 Å. Either the calculation or the measurement may be at fault, since published coordinates are often much less sure than the cell."], "notes_on_the_results": {"notes": ["Relaxed Ba₄Ga₄SnSe₁₂: space group P-42_1c, 42 atoms in the primitive cell, 29.55 Å³ per atom, 5.07 g/cm³", "Neighbours: Ba has 9 Se (8 at 3.32 to 3.71 and 1 at 4.24 Å) and 3 Ga (1 at 3.86, 1 at 4.04 and 1 at 4.08 Å) [1 more Se at 4.84 Å]. Ga has 4 Se at 2.36 to 2.44 Å [GaSe₄ tetrahedron, angles 102 to 115°]. Sn has 4 Se at 2.54 Å [SnSe₄ tetrahedron, angles 99 to 115°]. Se1 has 1 Ga at 2.36 Å and 4 Ba at 3.32 to 3.39 Å. Se2 has 1 Ga at 2.43 Å, 1 Sn at 2.54 Å (Ga–Se–Sn 104°) and 2 Ba at 3.43 and 3.71 Å. Se3 has 2 Ga at 2.42 and 2.44 Å (108° apart) and 3 Ba (1 at 3.42, 1 at 3.44 and 1 at 4.24 Å). The shortest Ga–Sn distance is 3.92 Å and Ga–Ga 3.94 Å.", "Formation energy: −1.393 eV per atom, from bcc Ba (space group Im-3m), α-Ga (space group Cmce), grey Sn (space group Fd-3m) and trigonal Se (space group P3_121).", "Magnetism: no moments survive from a start with parallel spins.", "Band gap (r²SCAN): 1.92 eV, direct, at Γ.", "Band gap in r²SCAN, with spin–orbit coupling: 1.79 eV, against 1.92 eV without it. The edges weren't searched for, so the gap with it may be narrower. With it the gap is direct, or nearly so.", "In r²SCAN the coupling raises the formation energy by 0.001 eV per atom, to −1.392."], "on_the_method": {"caveats": ["The edges weren't searched for, so the gap with spin–orbit coupling may be narrower. With it the gap is direct, or nearly so."]}}, "run_times": {"this_calculation": ["The learned potential PET-MAD, first guess at the structure, which DFT may not use (42 atoms): 18 s on 4 vCPUs (AMD EPYC).", "r²SCAN single point, 2 runs (42 atoms): 23 s (8 k-points, spin-polarised) and 31 s (32 k-points) on 16 vCPUs (AMD EPYC).", "r²SCAN single point (42 atoms, 6 k-points): 35 s on 4 vCPUs (AMD EPYC).", "r²SCAN relaxation (42 atoms, 8 k-points, 5 steps): 2.3 min on 4 vCPUs (Intel Xeon Platinum 8259CL).", "r²SCAN single point with band energies, 2 runs (42 atoms, 8 k-points): 2.0 min (bands at 46 k-points) and 2.1 min (bands at 14 k-points) on 16 vCPUs (AMD EPYC).", "r²SCAN+SOC single point with band energies (42 atoms, 6 k-points, bands at 11 k-points): 3.1 min on 16 vCPUs (Intel Xeon).", "Together these used 2.4 vCPU-hours."]}}